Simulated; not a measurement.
{"formula": "BeO", "space_group": "P4_2/mnm", "property": "self-trapping of a carrier as a small polaron", "of": {"carrier": "electron"}, "method": {"name": "r²SCAN supercell at one k-point, searched from several distortions in PBEsol, with the carrier's self-interaction avoided by taking its energy from an orbital of the distorted, neutral cell and its forces from a run with a twentieth of it", "program": "VASP 6.6.1, with our DFT code for the permittivities", "known_error": "In 34 cases in oxides and halides, of which only three were free holes, it agreed with measurement on whether a carrier traps itself."}, "notes": ["A starting distortion around a single atom was calculated for Be, and for no other element.", "The remaining notes are on the crystal's structure and ground state.", "A real form can lie above another if it is made at high pressure or temperature. DFT can also misrank two forms, as r²SCAN puts rutile above anatase, and hcp Co above bcc.", "The gap in r²SCAN is typically 20 to 30% too narrow, by our tests."], "caution": "The crystal's structure or ground state is in some doubt; see the notes after the results.", "values": {"trapping_energy_eV": 0.0}, "structure": {"cell": {"a": 4.604, "c": 2.683}, "sites": [["Be", "4f", 0.1733, 0.1733, 0], ["O", "4g", 0.1889, 0.8111, 0]], "relaxed_in": "r²SCAN", "starting_structure": "a calculated one from the Materials Project"}, "ground_state": {"method": "r²SCAN", "program": "our DFT code", "energy_above_hull_meV_per_atom": 15, "magnetic_order": "none"}, "notes_on_the_results": {"notes": ["The supercell has 128 atoms, and its images lie 10.7 Å apart. In that cell, at one mean-value k-point, away from Γ, VASP relaxed two starting distortions with PBEsol, in which none bound the electron, and then the likeliest of them with r²SCAN. In r²SCAN, at that k-point, the undistorted cell's lowest empty orbital is 69% on O and 31% on Be, counting only what lies within spheres about the atoms, which would miss much of it if it is s-like.", "No self-trapped electron was found. From the likeliest starting structure it spread too far to count as localised in both functionals, even when the forces that it exerts on the atoms were artificially increased. So the trapping energy is given as 0. A large polaron, wider than the cell, isn't ruled out.", "The remaining notes are on the crystal's structure and ground state.", "The crystal lies 15 meV per atom above another structure of this formula, a measured one (COD 9008861) in space group P6_3mc."]}, "run_times": {"this_property": ["Our DFT code, r²SCAN single point (8 atoms, 160 k-points): 4 s on 4 vCPUs (AMD EPYC).", "Our DFT code, r²SCAN DFPT Γ-point phonons, permittivity and Born charges with their ground state (8 atoms, 160 k-points, further k-points of its own for the field's response): 12 s on 4 vCPUs (AMD EPYC)."]}}